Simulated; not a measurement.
{"formula": "C12H11N3O3", "space_group": "P-1", "property": "electric field gradients and quadrupole couplings", "method": {"name": "r²SCAN+rVV10", "program": "dft", "known_error": "In our tests on 74 crystals, 83 quadrupole couplings of various elements lay typically 10% from the measured ones, and within 25% four times in five, though small ones can be far off."}, "notes": ["The gradients are for atoms at rest. Vzz is the tensor's principal value of largest size. A coupling is the size of eQVzz/h, for the isotope's tabulated quadrupole moment Q (Stone, IAEA, INDC(NDS)-0833, 2021). A site's number counts its element's sites in the structure's order.", "Our tests had no ²H, and no ¹⁴N in a molecule. Where water or a CH₃, NH₃ or NH₄ group turns, a measured coupling is an average, and can be far smaller.", "The remaining notes are on the crystal's structure and ground state.", "In a crystal of molecules, the gap in r²SCAN+rVV10 was typically 35 to 45% narrower than by G₀W₀ in our tests."], "caution": "Some of these results are doubtful; see the notes after them.", "structure": {"cell": {"a": 7.269, "b": 8.063, "c": 10.22, "alpha": 90.97, "beta": 106.62, "gamma": 112.47}, "sites": [["C", "2i", 0.0402, 0.1226, 0.3518], ["C", "2i", 0.171, 0.5403, 0.6998], ["C", "2i", 0.1819, 0.0436, 0.3266], ["C", "2i", 0.2166, 0.2848, 0.9008], ["C", "2i", 0.2209, 0.5926, 0.8512], ["C", "2i", 0.2339, 0.1638, 0.9936], ["C", "2i", 0.2282, 0.4545, 0.9452], ["C", "2i", 0.2636, 0.2136, 0.1316], ["C", "2i", 0.2577, 0.5012, 0.0841], ["C", "2i", 0.2766, 0.3825, 0.1779], ["C", "2i", 0.3666, 0.8914, 0.3379], ["C", "2i", 0.402, 0.9933, 0.2342], ["H", "2i", 0.0442, 0.8417, 0.7421], ["H", "2i", 0.0111, 0.4357, 0.6564], ["H", "2i", 0.0729, 0.9741, 0.6068], ["H", "2i", 0.1291, 0.2452, 0.428], ["H", "2i", 0.1872, 0.658, 0.6462], ["H", "2i", 0.1974, 0.2476, 0.7941], ["H", "2i", 0.2258, 0.0319, 0.9604], ["H", "2i", 0.2743, 0.4805, 0.6804], ["H", "2i", 0.269, 0.6341, 0.1164], ["H", "2i", 0.3072, 0.4205, 0.2866], ["H", "2i", 0.5012, 1.0085, 0.1706], ["O", "2i", 0.2565, 0.7463, 0.8993], ["O", "2i", 0.402, 0.2346, 0.66], ["O", "2i", 0.4062, 0.6794, 0.4753], ["N", "2i", 0.2304, 0.9208, 0.3932], ["N", "2i", 0.2832, 0.0908, 0.2272], ["N", "2i", 0.4622, 0.7716, 0.3879]], "relaxed_in": "r²SCAN+rVV10", "starting_structure": "a measured one from the Crystallography Open Database"}, "values": {"sites": {"C1": {"Vzz_1e21_V_per_m2": 1.4, "asymmetry": 0.5}, "C2": {"Vzz_1e21_V_per_m2": 0.78, "asymmetry": 0.91}, "C3": {"Vzz_1e21_V_per_m2": -2.65, "asymmetry": 0.15}, "C4": {"Vzz_1e21_V_per_m2": 3.5, "asymmetry": 0.08}, "C5": {"Vzz_1e21_V_per_m2": 5.2, "asymmetry": 0.2}, "C6": {"Vzz_1e21_V_per_m2": 2.65, "asymmetry": 0.26}, "C7": {"Vzz_1e21_V_per_m2": 2.45, "asymmetry": 0.33}, "C8": {"Vzz_1e21_V_per_m2": -3.2, "asymmetry": 0.22}, "C9": {"Vzz_1e21_V_per_m2": 3.56, "asymmetry": 0.06}, "C10": {"Vzz_1e21_V_per_m2": 2.71, "asymmetry": 0.27}, "C11": {"Vzz_1e21_V_per_m2": 2.04, "asymmetry": 0.05}, "C12": {"Vzz_1e21_V_per_m2": -2.66, "asymmetry": 0.07}, "H1": {"Vzz_1e21_V_per_m2": 2.68, "asymmetry": 0.04, "isotope": "2H", "quadrupole_coupling_size_MHz": 0.185, "highest_NQR_line_MHz": 0.141}, "H2": {"Vzz_1e21_V_per_m2": 2.71, "asymmetry": 0.04, "isotope": "2H", "quadrupole_coupling_size_MHz": 0.187, "highest_NQR_line_MHz": 0.142}, "H3": {"Vzz_1e21_V_per_m2": 2.78, "asymmetry": 0.03, "isotope": "2H", "quadrupole_coupling_size_MHz": 0.192, "highest_NQR_line_MHz": 0.145}, "H4": {"Vzz_1e21_V_per_m2": 2.72, "asymmetry": 0.03, "isotope": "2H", "quadrupole_coupling_size_MHz": 0.188, "highest_NQR_line_MHz": 0.142}, "H5": {"Vzz_1e21_V_per_m2": 2.8, "asymmetry": 0.03, "isotope": "2H", "quadrupole_coupling_size_MHz": 0.194, "highest_NQR_line_MHz": 0.146}, "H6": {"Vzz_1e21_V_per_m2": 2.85, "asymmetry": 0.07, "isotope": "2H", "quadrupole_coupling_size_MHz": 0.197, "highest_NQR_line_MHz": 0.151}, "H7": {"Vzz_1e21_V_per_m2": 2.77, "asymmetry": 0.07, "isotope": "2H", "quadrupole_coupling_size_MHz": 0.192, "highest_NQR_line_MHz": 0.147}, "H8": {"Vzz_1e21_V_per_m2": 2.72, "asymmetry": 0.03, "isotope": "2H", "quadrupole_coupling_size_MHz": 0.188, "highest_NQR_line_MHz": 0.142}, "H9": {"Vzz_1e21_V_per_m2": 2.87, "asymmetry": 0.04, "isotope": "2H", "quadrupole_coupling_size_MHz": 0.198, "highest_NQR_line_MHz": 0.151}, "H10": {"Vzz_1e21_V_per_m2": 2.81, "asymmetry": 0.08, "isotope": "2H", "quadrupole_coupling_size_MHz": 0.194, "highest_NQR_line_MHz": 0.15}, "H11": {"Vzz_1e21_V_per_m2": 2.86, "asymmetry": 0.09, "isotope": "2H", "quadrupole_coupling_size_MHz": 0.198, "highest_NQR_line_MHz": 0.153}, "O1": {"Vzz_1e21_V_per_m2": -17.9, "asymmetry": 0.22, "isotope": "17O", "quadrupole_coupling_size_MHz": 11.1, "highest_NQR_line_MHz": 3.3}, "O2": {"Vzz_1e21_V_per_m2": -21.3, "asymmetry": 0.82, "isotope": "17O", "quadrupole_coupling_size_MHz": 13.2, "highest_NQR_line_MHz": 3.6}, "O3": {"Vzz_1e21_V_per_m2": -22.3, "asymmetry": 0.7, "isotope": "17O", "quadrupole_coupling_size_MHz": 13.8, "highest_NQR_line_MHz": 3.84}, "N1": {"Vzz_1e21_V_per_m2": -7.77, "asymmetry": 0.16, "Vzz_axis": "at 50° to its shortest bond (to C)", "isotope": "14N", "quadrupole_coupling_size_MHz": 3.84, "highest_NQR_line_MHz": 3.03}, "N2": {"Vzz_1e21_V_per_m2": -5.05, "asymmetry": 0.12, "Vzz_axis": "at 88° to its shortest bond (to C)", "isotope": "14N", "quadrupole_coupling_size_MHz": 2.49, "highest_NQR_line_MHz": 1.94}, "N3": {"Vzz_1e21_V_per_m2": -2.04, "asymmetry": 0.4, "Vzz_axis": "at 61° to its shortest bond (to O)", "isotope": "14N", "quadrupole_coupling_size_MHz": 1.01, "highest_NQR_line_MHz": 0.858}}}, "ground_state": {"method": "r²SCAN+rVV10", "program": "dft", "energy_above_hull_meV_per_atom": 323, "magnetic_order": "none"}, "notes_on_the_results": {"notes": ["By Löwdin's projections, N1's p orbital along the axis of Vzz holds 1.57 electrons, and the two across it 1.17 each on average; N2's p orbital along the axis of Vzz holds 1.46 electrons, and the two across it 1.19 each on average; N3's p orbital along the axis of Vzz holds 1.13 electrons, and the two across it 1.07 each on average. These counts move charge from anions to cations, so they compare only between sites with like neighbours, and to about 0.03 electron. In our tests such counts followed large changes of a gradient, but not always those of about 10%.", "Where the asymmetry is near 1, Vzz's sign and axis say little.", "The remaining notes are on the crystal's structure and ground state.", "Its volume ends 8% smaller than in the measured structure from which it began. The calculation leaves out thermal and zero-point expansion."]}, "run_times": {"this_property": ["r²SCAN+rVV10 single point with electric field gradients (58 atoms, 80 k-points): 45 s on 16 vCPUs (AMD EPYC).", "r²SCAN+rVV10 single point (58 atoms, 80 k-points): 42 s on 16 vCPUs (AMD EPYC).", "Together these used 23 vCPU-minutes."]}}